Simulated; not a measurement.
{"formula": "ZnInGaO4", "space_group": "R3m", "property": "point defect", "of": {"defect": "Zr on Ga's site"}, "method": {"name": "DD-RSH-CAM supercell at one k-point, with the atoms relaxed from where r²SCAN left them after a search in PBEsol, and corrected for its size, with r²SCAN's changes of energy in a larger supercell of 175 atoms", "program": "VASP 6.6.1, with our DFT code for the band gap and the permittivities, and pydefect 0.10.1 for the correction", "known_error": "Seventeen donors' levels were 0.19 eV from measured ones on average, but the six deeper than 0.1 eV were 0.4 off and the worst 1.7; those tests had no larger supercell and no relaxation in the hybrid. This method failed a later check on impurities of many sorts, though it would have passed without the cases in Ge. It missed 6 of 24 measured levels, and we allowed at most a fifth. With each missed one put at a band edge, it was off by 19% of the gap on average, and a guess of mid-gap by 28%. That leaves out 82 more, which it hadn't settled or hadn't been run for. Of the 17 in hosts other than Ge it missed 3, and was off by 14%, against that guess's 25%."}, "notes": ["Charges from +1 to −1 were calculated, in a supercell of 63 atoms whose images lie 9.9 Å apart. There, at one mean-value k-point, away from Γ, VASP relaxed eleven defect structures with PBEsol, and then, with r²SCAN, the best at each charge that the defect held. A relaxation stops, often at its first step in the second functional, once it is predicted to gain under 4 meV more in the first or 8 meV in the second, and that gain is counted. One that runs out of steps may have up to 50 meV left. The size correction (after Kumagai and Oba) uses a static permittivity of 9.4 to 13.0 by axis.", "Only the nearest neighbours are listed, so longer bonds may be left out.", "The remaining notes are on the crystal's structure and ground state.", "The gap of an oxide of Zn, Cd, In or tetravalent Sn in r²SCAN is often half the real one."], "caution": "Some of these results are doubtful; see the notes after them.", "values": {"host_band_gap_eV": 4.47, "stable_charges": [1, 0], "further_charges_may_be_stable": true, "transition_levels": [{"charges": "+1/0", "above_valence_band_eV": 4.44, "below_conduction_band_eV": 0.03, "kind": "shallow donor"}]}, "structure": {"cell": {"a": 3.311, "c": 25.764}, "sites": [["Zn", "3a", 0, 0, 0], ["In", "3a", 0, 0, 0.2157], ["Ga", "3a", 0, 0, 0.4316], ["O", "3a", 0, 0, 0.0977], ["O", "3a", 0, 0, 0.3553], ["O", "3a", 0, 0, 0.5074], ["O", "3a", 0, 0, 0.9235]], "relaxed_in": "r²SCAN", "starting_structure": "a calculated one from the Materials Project"}, "ground_state": {"method": "r²SCAN", "program": "our DFT code", "energy_above_hull_meV_per_atom": 22, "magnetic_order": "none"}, "notes_on_the_results": {"notes": ["VASP then relaxed the perfect cell and two of the defect's structures in DD-RSH-CAM, on the same lattice. The perfect cell's atoms moved by up to 0.02 Å, which gained 0.05 eV, and the defect's structures were given the same moves beforehand. The valence-band top is the perfect cell's highest level, moved by r²SCAN's step from its k-point to the true top. The gap of 4.47 eV is DD-RSH-CAM's by our DFT code on r²SCAN's structure, plus the 0.05 eV by which relaxing widened it at the cell's k-point. DD-RSH-CAM's share of exact exchange falls from 100% at short range to 24% at long range, which is the inverse of the crystal's electronic permittivity, and is half way between at 0.3 Å.", "With r²SCAN, VASP also relaxed the states that are stable or nearly so in a larger supercell, of 175 atoms whose images lie 12.8 Å apart, and corrected them likewise. That changed their energies by −0.05 eV at +1. DD-RSH-CAM wasn't run in that cell, and its energies at those charges are given the same changes.", "As the Fermi level rises through the gap, the defect's charge goes from +1 to 0. (+1/0) is shallow: no deeper state of its electron was found, and a hydrogen-like model with a calculated band mass of 0.23 free-electron masses binds it by roughly 0.029 eV. No negative state was found to be stable in the gap.", "Counting from the valence-band top, the study from r²SCAN's energies, in HSE06's gap of 3.0 eV, has (+1/0) shallow, about 0.029 eV from the conduction-band bottom by a hydrogen-like model.", "At a charge of +1, it has 5 O at 1.98 to 2.06 Å, where Ga had 5 O at 1.91 to 1.96 Å.", "In DD-RSH-CAM some of the charge is in a band at a charge of 0, so that state is left out.", "The defect's own relaxation in DD-RSH-CAM gained 0.03 eV at +1.", "Where Zr has a partly filled d or f shell, its levels are less sure, since its starting structures and spins come from semilocal functionals, and a hybrid too can misplace such a shell. At a charge of −1 the extra electrons spread widely from each of the search's usual starting structures that settled in PBEsol, whose conduction band lies too low. So four distorted starting structures were relaxed again at a k-point where that band lies 1.12 eV higher. None gave a settled structure with those electrons localised in the gap. A DX centre isn't ruled out.", "These further numbers aren't settled. A state at a charge of 0 isn't counted, since some of the charge is in a band. If it is counted, then by DD-RSH-CAM's own states, at +1 and 0, (+1/0) lies 0.41 eV inside the conduction band. The energy of so spread an electron depends on the cell. At its one k-point, the perfect crystal's lowest empty level lies 0.99 eV above the conduction-band bottom, and the electron gains up to 0.48 eV by exchange with itself.", "A shallow level's depth isn't the hybrid's own, since the model takes its mass and permittivity from the study in r²SCAN. In our tests on nine oxides of Zn, Cd or main-group metals, DD-RSH-CAM's gap was always wider than the measured one, by 0.7 eV on average. So this gap may be too wide, and levels may lie nearer one edge or both than is given.", "The functionals r²SCAN, HSE06 and DD-RSH-CAM agree that this defect can turn positive (a donor level), and that it is stable at a charge of +1 and 0. A level counts here however deep it is, and needn't dope the crystal. Further charges may be stable in each. The one level that can be compared is (+1/0): r²SCAN, HSE06 and DD-RSH-CAM make it shallow by the same hydrogen-like model, and differ by under 1% of the gap. These results aren't independent: each hybrid starts from r²SCAN's structures and spins and tries no other charge, and r²SCAN takes HSE06's band edges.", "Across a series of dopants on Ga's site in this crystal, r²SCAN and HSE06 agree on the trend of the levels that both give as values. Among 9 dopants, 36 pairs of those levels have the same charges and lie at least 5% of the gap apart in some functional, and both put 36 of these pairs in the same order. That leaves out any level that one of them doesn't settle, on which they may agree less. On whether a dopant can turn positive, negative, both or neither anywhere in the gap, they agree for 14 of the 14 whose stable charges both give. DD-RSH-CAM has too few of those levels to be compared."]}, "run_times": {"this_property": ["Our DFT code, r²SCAN DFPT permittivity and Born charges with their ground state (7 atoms, 256 k-points, further k-points of its own for the field's response): 12 s on 16 vCPUs (AMD EPYC).", "Our DFT code, RPA@r²SCAN dielectric matrix at one q-point with its ground state (7 atoms, 16 k-points, 732 empty bands, 150 eV screening cutoff): 9 s on 4 vCPUs (AMD EPYC).", "Our DFT code, DD-RSH-CAM single point (7 atoms, 121 k-points): 15 s on 16 vCPUs (AMD EPYC).", "Our DFT code, DD-RSH-CAM's screened stand-in single point with band energies (7 atoms, 121 k-points, bands at 3 k-points): 36 s on 16 vCPUs (AMD EPYC).", "Our DFT code, r²SCAN single point (7 atoms, 121 k-points): 4 s on 4 vCPUs (AMD EPYC).", "Our DFT code, HSE06 single point with band energies (7 atoms, 121 k-points, bands at 3 k-points): 31 s on 16 vCPUs (AMD EPYC).", "Our DFT code, r²SCAN single point with band energies (7 atoms, 432 k-points, bands at 4 k-points): 5 s on 4 vCPUs (AMD EPYC).", "Our DFT code, r²SCAN DFPT Γ-point phonons, permittivity and Born charges with their ground state (7 atoms, 256 k-points, further k-points of its own for the field's response): 15 s on 16 vCPUs (AMD EPYC).", "pydefect, finite-size charge corrections, 12 runs: 1 to 3 s each on 4 vCPUs (AMD EPYC), summing to 21 s.", "Its runs, timed or not, include those on the perfect crystal, and the semilocal search for the defect's structures."]}}